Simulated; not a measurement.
{"formula": "PtS2", "space_group": "R-3m", "property": "self-trapping of a carrier as a small polaron", "of": {"carrier": "electron"}, "method": {"name": "r²SCAN+rVV10 supercell at one k-point, searched from several distortions in PBEsol, with the carrier's self-interaction avoided by taking its energy from an orbital of the distorted, neutral cell and its forces from a run with a twentieth of it, and corrected for the cell's size", "program": "VASP 6.6.1, with our DFT code for the permittivities, and pydefect 0.10.1 for the correction", "known_error": "In 34 cases in oxides and halides, of which only three were free holes, it agreed with measurement on whether a carrier traps itself."}, "notes": ["A starting distortion around a single atom was calculated for Pt, and for no other element.", "The values leave out spin–orbit coupling.", "The remaining notes are on the crystal's structure and ground state.", "The gap in r²SCAN+rVV10 is typically 20 to 30% too narrow, by our tests."], "values": {"trapping_energy_eV": 0.0}, "structure": {"cell": {"a": 3.523, "c": 18.561}, "sites": [["Pt", "3a", 0, 0, 0], ["S", "6c", 0, 0, 0.4005]], "relaxed_in": "r²SCAN+rVV10", "starting_structure": "a calculated one from the Alexandria database"}, "ground_state": {"method": "r²SCAN+rVV10", "program": "our DFT code", "energy_above_hull_meV_per_atom": 38, "magnetic_order": "none"}, "notes_on_the_results": {"notes": ["The supercell has 48 atoms, and its images lie 10.2 Å apart. In that cell, at one mean-value k-point, away from Γ, VASP relaxed two starting distortions with PBEsol, and then with r²SCAN+rVV10 the lowest that stayed localised and the likeliest that didn't. In r²SCAN+rVV10, at that k-point, the undistorted cell's lowest empty orbital is 55% on Pt and 45% on S, counting only what lies within spheres about the atoms, which would miss much of it if it is s-like. The electron's level is the energy of the lowest empty orbital of the distorted, neutral cell.", "A localised electron is only metastable, and costs 0.31 eV more than a free one at the conduction-band bottom. So the trapping energy is given as 0. Its level lies 0.16 eV above that edge, and the distortion costs 0.15 eV.", "24% of its orbital is on one Pt, with 21% on another Pt, 7.0 Å away. The first Pt's 6 bonds to S, of 2.39 Å, change by between −0.03 and +0.06 Å.", "These energies already include pydefect's correction for the cell's small size, mostly for the ions' polarisation beyond it. It lowers the electron's energy by 0.00 eV and deepens its level by 0.01 eV, but those parts depend on the supercell, and only the totals belong to the crystal. The correction uses a high-frequency permittivity of 4.1 to 12.1 by axis, and a static permittivity of 4.1 to 13.3 by axis.", "The remaining notes are on the crystal's structure and ground state.", "The crystal lies 38 meV per atom above another structure of this formula, a measured one (COD 1541044) in space group P-3m1."]}, "run_times": {"this_property": ["Our DFT code, r²SCAN single point, 2 runs (3 atoms): 3 s (196 k-points) and 5 s (578 k-points) on 4 vCPUs (AMD EPYC).", "Our DFT code, r²SCAN single point with band energies, 3 runs (3 atoms, 196 k-points): from 3 s (bands at 100 k-points) to 5 s (bands at 70 k-points) on 4 vCPUs (AMD EPYC), summing to 11 s.", "Our DFT code, r²SCAN DFPT Γ-point phonons, permittivity and Born charges with their ground state (3 atoms, 256 k-points, further k-points of its own for the field's response): 29 s on 4 vCPUs (AMD EPYC).", "pydefect, finite-size charge corrections, 3 runs: 3 to 5 s each on 4 vCPUs (AMD EPYC), summing to 11 s."]}}